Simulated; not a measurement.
{"formula": "Rb3LiV2Cl9", "space_group": "C2/m", "property": "relaxed structure and formation energy", "method": {"name": "r²SCAN+U+rVV10 (U = 1 eV on V)", "program": "dft", "known_error": "On oxides and halides with a U in our tests, it missed measured formation enthalpies by 0.03 eV per atom and volumes by 2% on average. Its competing phases and elements may have used any of our builds. Put on one zero, their energies agreed within 0.13 meV per atom in nine of ten, but about one magnetic run in fifty ended in another state."}, "notes": ["A learned potential took the relaxation's first steps, and DFT finished it. No distortion of lower symmetry was looked for, except any that an order of spins or orbitals brings, so the crystal may be unstable against one.", "The hull is built from a list of measured and predicted phases of these elements, in the same method. Most of those were relaxed by a learned potential and then loosely by DFT, which in a few left the potential's cell as it was.", "The energies of the metals with a U, and of O₂, F₂ and Cl₂, each have a shift that is fitted to measured formation enthalpies.", "The states at the Fermi level are averaged over about 0.1 eV.", "A label such as Rb1 counts that element's sites, in the structure's order.", "The formation energy is relative to bcc Rb, bcc Li, V's fitted energy and Cl₂'s fitted energy.", "Our list of phases has no other structure of this formula, so none was compared.", "r²SCAN+U+rVV10 can choose the wrong magnetic order, or give one to a crystal that really has none.", "With a U, an order of the d orbitals can distort a crystal far more than it really does."], "caution": "Some of these results are doubtful; see the notes after them.", "structure": {"cell": {"a": 12.13, "b": 6.944, "c": 8.565, "beta": 90.64}, "sites": [["Rb", "2a", 0, 0, 0], ["Rb", "4i", 0.3335, 0, 0.6577], ["Li", "2c", 0, 0, 0.5], ["V", "4i", 0.3333, 0, 0.1704], ["Cl", "2b", 0, 0.5, 0], ["Cl", "4e", 0.25, 0.25, 0], ["Cl", "4i", 0.1693, 0, 0.3266], ["Cl", "8j", 0.0851, 0.2546, 0.6735]], "relaxed_in": "r²SCAN+U+rVV10 (U = 1 eV on V)", "before_relaxation": {"source": "a calculated one from the Alexandria database", "space_group": "P-3m1", "cell": {"a": 7.084, "c": 8.71}, "sites": [["Rb", "1a", 0, 0, 0], ["Rb", "2d", "1/3", "2/3", 0.3421], ["Li", "1b", 0, 0, 0.5], ["V", "2d", "1/3", "2/3", 0.8315], ["Cl", "3e", 0.5, 0, 0], ["Cl", "6i", 0.172, 0.828, 0.6764]]}}, "values": {"formation_energy_eV_per_atom": -1.934, "energy_above_hull_meV_per_atom": 28, "band_gap_eV": 0.0, "states_at_fermi_level_per_eV_per_atom": 0.26, "unenhanced_sommerfeld_coefficient_mJ_per_K2_per_mol_of_atoms": 0.61, "density_g_per_cm3": 3.15, "volume_Å3_per_atom": 24.05, "magnetic_order": "antiferromagnetic", "kind_of_order_is_decided_in_this_method": true, "net_moment_μB_per_formula_unit": 0.0, "dimensions_of_bonding": 3, "is_polar": false, "nearest_neighbours_Å": {"V–Cl": 2.38, "Li–Cl": 2.52, "Rb–Cl": 3.45}, "neighbours": {"Rb1 and Rb2": "12 Cl at 3.45 to 3.56 Å [RbCl₁₂ cuboctahedron]", "Li": "6 Cl (4 at 2.52 and 2 at 2.55 Å) [LiCl₆ octahedron]", "V": "6 Cl at 2.38 to 2.51 Å [VCl₆ octahedron]", "Cl1 and Cl2": "2 V at 2.48 to 2.51 Å (180° apart) and 4 Rb at 3.47 to 3.56 Å", "Cl3 and Cl4": "1 V at 2.38 to 2.41 Å, 1 Li at 2.52 to 2.55 Å and 4 Rb at 3.45 to 3.50 Å"}, "lowest_mixture_of_other_formulas": [{"formula": "Rb2LiVCl6", "space_group": "P-3m1", "share_of_atoms": 0.667, "formation_energy_eV_per_atom": -1.978, "structure_is_from": "the Materials Project"}, {"formula": "RbVCl3", "space_group": "P6_3/mmc", "share_of_atoms": 0.333, "formation_energy_eV_per_atom": -1.929, "structure_is_from": "the Materials Project"}], "energy_above_that_mixture_meV_per_atom": 28}, "notes_on_the_results": {"notes": ["The crystal's relaxation began in space group P-3m1 with 15 atoms in the primitive cell, and didn't keep that symmetry.", "Through its 6 Cl, Li shares corners with 6 V. Through its 6 Cl, V shares corners with 3 Li and 3 V (V–Cl–V 180°). That count leaves out Rb.", "Occupations of the d shells' natural orbitals, out of 1 for each spin, with U = 1 eV on V: V, majority 0.99 × 2, 0.58, 0.22, 0.20 and minority 0.17, 0.16, 0.06, 0.05 × 2.", "The electrons with a U may settle in several states, and this is the lowest that a search found in this cell. The orbitals with a U have less symmetry than the starting structure, and the atoms were free to follow.", "Any gap is under 0.05 eV. Its Fermi level lies about 0.1 eV below a gap of about 1.7 eV, with 2 holes between them for every 30 atoms.", "The crystal comes out as a metal with its U, which suits insulators: a U favours moments, and an order of charges or orbitals that would open a gap can be missed."]}, "run_times": {"relaxation_and_ground_state": ["The learned potential PET-OMat, first guess at the structure, which DFT may not use (15 atoms): 7 s on 4 vCPUs (Intel Xeon).", "r²SCAN+U+rVV10 single point, 3 runs (15 atoms): from 9 s (36 k-points, spin-polarised) to 17 s (100 k-points, light settings) on 4 vCPUs, summing to 42 s.", "r²SCAN+U+rVV10 single point, 17 runs (spin-polarised): from 6 s (15 atoms, 72 k-points, light settings) to 3.1 min (30 atoms, 144 k-points) on 16 vCPUs, summing to 7.9 min.", "r²SCAN+U+rVV10 search for the lowest filling of the orbitals (15 atoms, 9 k-points, spin-polarised, light settings): 11 min on 4 vCPUs (Intel Xeon).", "r²SCAN+U+rVV10 search for the lowest filling of the orbitals (30 atoms, 9 k-points, spin-polarised, light settings): 50 s on 16 vCPUs (Intel Xeon).", "r²SCAN+U+rVV10 relaxation, 2 runs (spin-polarised): 15 s (15 atoms, 135 k-points, 6 steps) and 35 s (30 atoms, 60 k-points, 5 steps) on 16 vCPUs (AMD EPYC).", "r²SCAN+U+rVV10 single point with band energies (30 atoms, 144 k-points, bands at 107 k-points, spin-polarised): 1.7 min on 16 vCPUs (Intel Xeon).", "Together these used 3.8 vCPU-hours."]}}